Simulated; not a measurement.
{"film": "amorphous In–Ga–Zn oxide (In:Ga:Zn = 1:4:1)", "defect": "none", "method": "Plane-wave PAW DFT in VASP 6.6.1, with the potentials In_d, Ga_d_GW, Zn, O and H, at 450 eV, in a periodic amorphous cell of about 72 metal atoms, made self-consistent at the one k-point (¼, ¼, ¼). Each run begins with a rough one in PBEsol, which in a charged cell gives a BRMIX warning, as it starts from neutral atoms. Every run is a single point at a structure that r²SCAN relaxed in our DFT code, in a cell that a learned potential had quenched. r²SCAN and LAK are meta-GGAs, and HSE06 is a screened hybrid. A shift is a core electron's binding energy, as XPS sees it, less its element's mean in the perfect cell. An initial-state shift has no hole, and is that of the depth of r²SCAN's 1s level, for the metals too. A shift with the hole comes from the cost in total energy of taking an electron from one atom's O 1s, In 3d, Ga 2p or Zn 2p shell and out of the cell, while the valence electrons relax, without spin, and the atoms and the other core electrons are held. That cost less the 1s level's depth is set against its mean over eight O, or two atoms of that metal, drawn at random from the perfect cell, and the difference is added to the initial-state shift. So a cell's drawn atoms of one element have the same mean shift in every method, and the methods' agreement on the metals is partly by construction. The crystals were relaxed in r²SCAN in VASP, and then run likewise. In, Ga and Zn count as bonded to O within 2.65, 2.35 and 2.5 Å, and to H within 2.45, 2.2 and 2.25, and H to O within 1.3.", "film's_making": "The film is modelled by 8 cubic, periodic and stoichiometric cells of 174 atoms, with no surface and no hydrogen of their own. A learned potential cooled each from a melt, at 10 K/ps from 1,900 to 700 K, at no pressure. r²SCAN relaxed the cells to zero pressure, though a cube keeps a shear stress of about 1 GPa, and aged them: it put a vacancy (neutral, and +2) or a proton at each O, or a hydride beside each metal atom, relaxed, undid that and relaxed again, and kept any form that was over 0.04 eV lower with no O–O or metal–metal bond. A wider search can still find lower ones. A sputtered or ALD film isn't made so, and its structure may differ.", "known_errors": "An initial-state shift can have the wrong sign beside a defect: in our first 450 or so defects, r²SCAN's hole added 0.4 to 1.0 eV at a hydroxyl, and took 0.3 to 1.0 eV from a metal with trapped electrons, 0.2 ± 0.1 from a hydride's metal and 0.1 ± 0.2 from an O beside a vacancy. Beside a charged defect that was alone, with no free carriers, the shifts would be roughly 0.2 eV higher for each positive charge and lower for each negative one, which can be 100% of them, and that isn't added. The few drawn atoms leave the zero of the shifts with a hole unsure by about 0.04 eV, or 8% of a shift of 0.5 eV. In five defects' cells, a cutoff of 600 eV or four k-points moved r²SCAN's shifts by at most 0.01 eV, or 2% of their mean size. Between gases, such shifts were within about 5% of those of PySCF with all electrons, though each metal had only two or three gases. No larger cell was tried, and no second code has repeated a film.", "lab_check": "Against hydroxyls' measured O 1s shifts in eight crystalline hydroxides and oxyhydroxides, r²SCAN's were 14% (0.16 eV) off on average, mostly too small, which passes our bar of 25%. LAK's and HSE06's were 12% off. In amorphous InGaZnO₄, ZnGa₂O₄ and ZnAl₂O₄, seven separations of O 1s from a metal's line, less the same in that metal's own oxide, were 92% (0.23 eV) off in r²SCAN, which misses that bar, though the sources themselves scatter by 0.1 to 0.3 eV. The shifts of metal–metal bonds in GaSe and InSe had the right sign and were 33% too small, but are too few for a test. No shift at a vacancy or a hydride was checked.", "series": "XPS shifts: perfect cells of amorphous In–Ga–Zn oxide (In:Ga:Zn = 1:4:1)", "cell": {"name": "cell 8", "atoms": "In12 Ga48 Zn12 O102", "side_Å": 12.8, "film's_density_g/cm³": 5.53}, "atoms": [{"line": "In 3d of atom 4", "neighbours": "O at 2.10, 2.12, 2.13, 2.15, 2.18 and 2.47 Å; nearest metal Ga at 3.04 Å", "initial-state_shift_in_r²SCAN_eV": -0.26, "shift_with_the_hole_eV": {"r²SCAN": -0.23, "LAK": -0.23, "HSE06": -0.24}}, {"line": "In 3d of atom 10", "neighbours": "O at 2.05, 2.11, 2.12, 2.16 and 2.19 Å; nearest metal Zn at 2.91 Å", "initial-state_shift_in_r²SCAN_eV": -0.35, "shift_with_the_hole_eV": {"r²SCAN": -0.38, "LAK": -0.38, "HSE06": -0.37}}, {"line": "Ga 2p of atom 13", "neighbours": "O at 1.81, 1.81, 1.83 and 1.85 Å; nearest metal Ga at 2.83 Å", "initial-state_shift_in_r²SCAN_eV": 0.02, "shift_with_the_hole_eV": {"r²SCAN": 0.08, "LAK": 0.04, "HSE06": 0.08}}, {"line": "Ga 2p of atom 22", "neighbours": "O at 1.92, 1.94, 1.97, 2.00, 2.03 and 2.26 Å; nearest metal Ga at 2.74 Å", "initial-state_shift_in_r²SCAN_eV": -0.04, "shift_with_the_hole_eV": {"r²SCAN": -0.1, "LAK": -0.06, "HSE06": -0.1}}, {"line": "Zn 2p of atom 64", "neighbours": "O at 1.90, 1.95, 2.01, 2.24 and 2.33 Å; nearest metal Ga at 2.83 Å", "initial-state_shift_in_r²SCAN_eV": -0.49, "shift_with_the_hole_eV": {"r²SCAN": -0.47, "LAK": -0.46, "HSE06": -0.48}}, {"line": "Zn 2p of atom 66", "neighbours": "O at 1.89, 1.89, 1.97 and 2.09 Å; nearest metal Zn at 2.74 Å", "initial-state_shift_in_r²SCAN_eV": -0.23, "shift_with_the_hole_eV": {"r²SCAN": -0.25, "LAK": -0.26, "HSE06": -0.25}}, {"line": "O 1s of atom 85", "neighbours_(and_how_many_O_each_metal_has)": "Ga at 1.92 Å (6 O), Ga at 2.04 Å (5 O), In at 2.12 Å (6 O), In at 2.28 Å (6 O)", "initial-state_shift_in_r²SCAN_eV": -0.15, "shift_with_the_hole_eV": {"r²SCAN": -0.29, "LAK": -0.31, "HSE06": -0.29}}, {"line": "O 1s of atom 87", "neighbours_(and_how_many_O_each_metal_has)": "Ga at 1.89 Å (4 O), Ga at 1.94 Å (4 O), Ga at 2.00 Å (6 O), Zn at 2.26 Å (5 O)", "initial-state_shift_in_r²SCAN_eV": 0.24, "shift_with_the_hole_eV": {"r²SCAN": 0.2, "LAK": 0.21, "HSE06": 0.21}}, {"line": "O 1s of atom 92", "neighbours_(and_how_many_O_each_metal_has)": "Ga at 1.87 Å (4 O), Ga at 1.94 Å (6 O), Zn at 1.95 Å (4 O), Zn at 2.39 Å (5 O)", "initial-state_shift_in_r²SCAN_eV": -0.4, "shift_with_the_hole_eV": {"r²SCAN": -0.39, "LAK": -0.41, "HSE06": -0.41}}, {"line": "O 1s of atom 94", "neighbours_(and_how_many_O_each_metal_has)": "Ga at 1.84 Å (4 O), Ga at 1.88 Å (5 O), Ga at 1.93 Å (5 O)", "initial-state_shift_in_r²SCAN_eV": -0.03, "shift_with_the_hole_eV": {"r²SCAN": 0.15, "LAK": 0.16, "HSE06": 0.16}}, {"line": "O 1s of atom 98", "neighbours_(and_how_many_O_each_metal_has)": "Ga at 1.84 Å (4 O), Ga at 1.88 Å (4 O), In at 2.15 Å (6 O)", "initial-state_shift_in_r²SCAN_eV": -0.23, "shift_with_the_hole_eV": {"r²SCAN": -0.15, "LAK": -0.14, "HSE06": -0.13}}, {"line": "O 1s of atom 106", "neighbours_(and_how_many_O_each_metal_has)": "Ga at 1.87 Å (5 O), Ga at 1.92 Å (5 O), In at 2.10 Å (5 O)", "initial-state_shift_in_r²SCAN_eV": -0.26, "shift_with_the_hole_eV": {"r²SCAN": -0.27, "LAK": -0.26, "HSE06": -0.28}}, {"line": "O 1s of atom 137", "neighbours_(and_how_many_O_each_metal_has)": "Ga at 1.84 Å (4 O), Zn at 1.98 Å (4 O), Zn at 2.09 Å (4 O), Zn at 2.16 Å (4 O)", "initial-state_shift_in_r²SCAN_eV": 0.14, "shift_with_the_hole_eV": {"r²SCAN": 0.03, "LAK": 0.02, "HSE06": 0.01}}, {"line": "O 1s of atom 159", "neighbours_(and_how_many_O_each_metal_has)": "Ga at 1.82 Å (4 O), Ga at 1.88 Å (5 O), Zn at 2.06 Å (5 O)", "initial-state_shift_in_r²SCAN_eV": -0.3, "shift_with_the_hole_eV": {"r²SCAN": -0.24, "LAK": -0.25, "HSE06": -0.24}}], "initial-state_shifts_of_all_its_atoms_in_r²SCAN_eV": {"In": {"atoms": 12, "standard_deviation": 0.31, "least": -0.48, "most": 0.67, "mean_by_neighbours,_where_three_or_more_have_them": {"the 3 with 5 O": -0.12, "the 7 with 6 O": -0.07}}, "Ga": {"atoms": 48, "standard_deviation": 0.22, "least": -0.56, "most": 0.48, "mean_by_neighbours,_where_three_or_more_have_them": {"the 30 with 4 O": 0.02, "the 14 with 5 O": -0.06, "the 4 with 6 O": 0.05}}, "Zn": {"atoms": 12, "standard_deviation": 0.28, "least": -0.49, "most": 0.43, "mean_by_neighbours,_where_three_or_more_have_them": {"the 8 with 4 O": 0.07, "the 4 with 5 O": -0.14}}, "O": {"atoms": 102, "standard_deviation": 0.35, "least": -0.81, "most": 0.79, "mean_by_neighbours,_where_three_or_more_have_them": {"the 14 with Ga2Zn": -0.07, "the 25 with Ga3": 0.16, "the 5 with Ga3Zn": 0.2, "the 4 with In2Ga": -0.1, "the 3 with In2Ga2": 0.1, "the 22 with InGa2": -0.09, "the 6 with InGa2Zn": 0.23, "the 10 with InGaZn": -0.35}}}, "mean_binding_energy_of_O_1s_less_a_metal_line's,_less_the_same_in_its_crystalline_oxide_eV": {"In 3d, against In₂O₃": {"r²SCAN": 0.25, "LAK": 0.27, "HSE06": 0.22}, "Ga 2p, against β-Ga₂O₃": {"r²SCAN": -0.18, "LAK": -0.18, "HSE06": -0.18}, "Zn 2p, against ZnO": {"r²SCAN": -0.16, "LAK": -0.11, "HSE06": -0.1}}, "mean_seconds_for_one_hole_on_16_vCPUs,_with_the_last_two_starting_from_r²SCAN's_orbitals": {"the start in PBEsol": 282, "r²SCAN": 444, "LAK": 441, "HSE06": 2973}, "run_times": ["r²SCAN ground state, with core levels and field gradients, in VASP (174 atoms): 799 s on 16 vCPUs (AMD EPYC).", "single points with a core hole in r²SCAN, then LAK, then HSE06, in VASP, 14 runs (174 atoms): 3,032 to 6,878 s each on 16 vCPUs (AMD EPYC, Intel Xeon).", "LAK ground state, with core levels and field gradients, in VASP (174 atoms): 849 s on 16 vCPUs (AMD EPYC).", "HSE06 ground state, with core levels and field gradients, in VASP (174 atoms): 2,647 s on 16 vCPUs (Intel Xeon)."]}